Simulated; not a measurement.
{"formula": "Mg2Si", "space_group": "Fm-3m", "property": "the optical frequencies, with the atoms that move in each", "method": {"name": "lattice dynamics at Γ, starting from the crystal as relaxed in r²SCAN+D4", "program": "our DFT code", "run_in": "r²SCAN+D4", "as_run": ["Our DFT code calculated the vibrations at Γ from displacements in r²SCAN+D4, for the relaxed crystal."], "in_general": "The harmonic frequencies at the zone centre of the primitive cell are calculated in the ground state's own method and magnetic order, for a metal or an insulator. They leave out the longitudinal shift, anharmonicity and the rest of the zone, so they can't show that a crystal is stable. Against 15 or more crystals' measurements, r²SCAN's and HSE06's highest frequency was typically 2 or 3% off, more if soft. Our DFT code gives the force constants, or VASP the forces on displaced atoms, from which our own scripts take them. The scripts impose the crystal's symmetry and the acoustic sum rule, and find the modes."}, "notes": ["Our DFT code calculated the vibrations at Γ from displacements in r²SCAN+D4, for the relaxed crystal."], "structure": {"cell": {"a": 6.318}, "sites": [["Mg", "8c", 0.25, 0.25, 0.25], ["Si", "4a", 0, 0, 0]], "relaxed_in": "r²SCAN+D4", "starting_structure": "a measured one from the Crystallography Open Database"}, "values": {"lowest_optical_vibration_at_Γ_in_cm⁻¹": 268, "highest_vibration_at_Γ_without_the_longitudinal_shift_in_cm⁻¹": 289}, "notes_on_the_results": {"notes": ["Optical vibrations at Γ in cm⁻¹, each with the element that has the largest share of its kinetic energy: 268 (×3, 100% Mg), 289 (×3, 63% Si). In a polar crystal these are the transverse frequencies.", "Each element's frequency in cm⁻¹, if one of its atoms moved in every primitive cell, all in step, with the other atoms held, as a root mean square over sites and directions: Mg 226 and Si 230. The root mean square of all the frequencies at Γ, with the three acoustic ones as zero, is 228 cm⁻¹."]}, "run_times": {"this_calculation": ["Our DFT code, r²SCAN+D4 finite-difference Γ-point phonons with their ground state (3 atoms, 6×6×6 k-mesh): 4 s on 4 vCPUs (Intel Xeon)."]}}